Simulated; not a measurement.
{"formula": "NiRu2Ga3", "space_group": "P4/mmm", "property": "orbital make-up of the electronic states", "method": {"name": "r²SCAN, with Löwdin's projections of the states", "program": "our DFT code", "known_error": "In our tests on 61 crystals, our DFT code and VASP agreed within 0.05 eV on a centre and 1 point on a share nine times in ten, but another choice of orbitals often changes a share by 10 to 60% of itself, and typically moves a centre by 0.1 eV, or by 0.3 for an early metal's d and 0.7 for a metal's p."}, "notes": ["Our DFT code projects the states on free atoms' orbitals, made orthogonal by Löwdin's method, and our own script averages over energy, so counts and shares are approximate.", "A shell's centre is the mean energy of the middle 80% of its filled states, over all its element's atoms, and its marks are the means around their 10% and 90% points. Its count includes its share of the bonds, so a formally empty shell has one too.", "Energies are from the Fermi level, and states are counted down to −12 eV, or −17 for Ga 4s and Ga 4p. A shell may have gaps between its marks, so its centre is a mean and needn't be a level. Weight in a distant band can pull a mark far out, and the centre too.", "Densities of states are of both spins, and are converged to about 5%, except beside narrow peaks and in dips. Those at the Fermi level are averaged over about 0.1 eV, so beside a steep edge they take in its tail.", "The rest of the states lies in shells that aren't named, such as most elements' outer s, or in no orbital, as between the atoms. Most metals' empty p shells aren't projected on, so their neighbours' counts and shares take in part of that weight."], "structure": {"cell": {"a": 3.002, "c": 8.669}, "sites": [["Ni", "1a", 0, 0, 0], ["Ru", "2g", 0, 0, 0.3245], ["Ga", "1d", 0.5, 0.5, 0.5], ["Ga", "2h", 0.5, 0.5, 0.1618]], "relaxed_in": "r²SCAN", "starting_structure": "a calculated one from the Alexandria database"}, "values": {"filled_shells": {"Ni 3d": {"electrons_per_atom": 8.9, "centre_eV": -2.02, "lower_mark_eV": -3.6, "upper_mark_eV": -0.9}, "Ru 4d": {"electrons_per_atom": 7.5, "centre_eV": -2.13, "lower_mark_eV": -5.1, "upper_mark_eV": -0.4}, "Ga 4s": {"electrons_per_atom": 1.0, "centre_eV": -7.6, "lower_mark_eV": -10.1, "upper_mark_eV": -4.7}, "Ga 4p": {"electrons_per_atom": 2.1, "centre_eV": -4.25, "lower_mark_eV": -8.5, "upper_mark_eV": -1.3}}, "states_at_the_fermi_level_per_eV_per_atom": 0.47, "mean_states_per_eV_per_atom_in_ranges_from_the_fermi_level": {"−1.5 to 0 eV": 1.07, "−0.3 to 0 eV": 0.77, "0 to 0.3 eV": 0.35, "0 to 1.5 eV": 0.31}, "shares_at_the_fermi_level_percent": {"Ru 4d": 67, "Ni 3d": 13, "Ga 4p": 13, "Ga 4s": 1, "the rest": 5}, "states_at_the_fermi_level_per_eV_per_atom_of_its_element": {"Ni 3d": 0.38, "Ru 4d": 0.96, "Ga 4s": 0.012, "Ga 4p": 0.12}}, "ground_state": {"method": "r²SCAN", "program": "our DFT code", "energy_above_hull_meV_per_atom": 44, "magnetic_order": "none"}, "notes_on_the_results": {"notes": ["Within 1.5 eV of the Fermi level the density of states, per eV and atom and averaged over about 0.1 eV, is highest (1.43) at −1.30 eV. It stays above half of that from −2.33 to −0.12 eV, which reaches beyond those 1.5 eV. Within 1.5 eV of the Fermi level it is lowest (0.24) at the upper end of that range.", "The remaining notes are on the crystal's structure and ground state.", "The crystal lies 44 meV per atom above another structure of this formula, one built by analogy with a form of LiRu₂Ga₃, in space group Cmmm."]}, "run_times": {"this_property": ["Our DFT code, r²SCAN single point with density of states (6 atoms, 576 k-points, 3,872-point k-mesh for the density of states): 25 s on 4 vCPUs (AMD EPYC)."]}}